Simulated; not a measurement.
{"formula": "C4H17MnN3O10S", "space_group": "P-1", "property": "band gap", "method": {"name": "HSE06, without phonons or spin–orbit coupling", "program": "dft", "known_error": "In our tests on eight chalcogenides of divalent manganese, HSE06 missed the measured gap by 0.3 eV on average, and was about 1 eV too narrow in the one oxide."}, "notes": ["The least direct gap is taken within one spin.", "Excitations within a partly filled d shell can absorb light far below this gap.", "Coordinates of k are in the reciprocal axes of the conventional cell.", "The remaining notes are on the crystal's structure and ground state.", "r²SCAN+U+rVV10 can choose the wrong magnetic order, or give one to a crystal that really has none."], "caution": "The crystal's structure or ground state is in some doubt; see the notes after the results.", "values": {"band_gap_eV": 3.41, "gap_type": "between opposite spins", "valence_top_at": "zone-boundary point k = (0.5, 0.5, 0.5)", "conduction_bottom_at": "zone-boundary point k = (0.5, 0, 0)", "least_direct_gap_eV": 3.45, "least_direct_gap_at": "zone-boundary point k = (0.5, 0.5, 0.5)", "sizes_of_the_largest_moments_within_atomic_spheres_μB": {"Mn": 4.31}}, "structure": {"cell": {"a": 6.518, "b": 8.409, "c": 12.877, "alpha": 76.02, "beta": 78.75, "gamma": 79.81}, "sites": [["N", "2i", 0.1655, 0.2346, 0.5011], ["N", "2i", 0.2181, 0.8446, 0.6931], ["N", "2i", 0.289, 0.9, 0.5054], ["H", "2i", 0.0741, 0.3286, 0.9266], ["H", "2i", 0.095, 0.5422, 0.27], ["H", "2i", 0.1008, 0.1706, 0.6679], ["H", "2i", 0.1621, 0.6676, 0.0855], ["H", "2i", 0.1526, 0.4747, 0.6908], ["H", "2i", 0.1772, 0.8862, 0.7627], ["H", "2i", 0.2186, 0.1141, 0.1271], ["H", "2i", 0.2492, 0.9213, 0.162], ["H", "2i", 0.2432, 0.2707, 0.3331], ["H", "2i", 0.2856, 0.7256, 0.6954], ["H", "2i", 0.3091, 0.7009, 0.4839], ["H", "2i", 0.3489, 0.9664, 0.3387], ["H", "2i", 0.3723, 0.0766, 0.855], ["H", "2i", 0.3646, 0.3227, 0.019], ["H", "2i", 0.3757, 0.3572, 0.1307], ["H", "2i", 0.4164, 0.5623, 0.4159], ["H", "2i", 0.4041, 0.8839, 0.899], ["Mn", "1a", 0, 0, 0], ["Mn", "1g", 0, 0.5, 0.5], ["C", "2i", 0.1595, 0.1253, 0.5941], ["C", "2i", 0.2241, 0.9542, 0.5982], ["C", "2i", 0.2371, 0.1801, 0.4087], ["C", "2i", 0.2959, 0.0132, 0.4125], ["O", "2i", 0.0233, 0.4559, 0.6704], ["O", "2i", 0.0479, 0.7323, 0.048], ["O", "2i", 0.1475, 0.0165, 0.1362], ["O", "2i", 0.2949, 0.5938, 0.4679], ["O", "2i", 0.2955, 0.9819, 0.8884], ["O", "2i", 0.3068, 0.4129, 0.8948], ["O", "2i", 0.3325, 0.5402, 0.1773], ["O", "2i", 0.3848, 0.2664, 0.0936], ["O", "2i", 0.4114, 0.4986, 0.7017], ["O", "2i", 0.4594, 0.7772, 0.2061], ["S", "2i", 0.4802, 0.3974, 0.8032]], "relaxed_in": "r²SCAN+U+rVV10 (U = 1.7 eV on Mn)", "starting_structure": "a measured one from the Crystallography Open Database"}, "ground_state": {"method": "r²SCAN+U+rVV10", "program": "dft", "energy_above_hull_meV_per_atom": 101, "band_gap_eV": 2.24, "magnetic_order": "ferromagnetic", "kind_of_order_is_decided_in_this_method": false}, "notes_on_the_results": {"notes": ["The valence top is in the majority spin, and the conduction bottom in the other.", "The remaining notes are on the crystal's structure and ground state.", "The magnetic order is undecided, since the lowest states are too close to rank with confidence."]}, "run_times": {"this_property": ["HSE06 single point with band energies (72 atoms, 18 k-points, bands at 8 k-points, spin-polarised): 2.0 min on 32 vCPUs (Intel Xeon)."]}}